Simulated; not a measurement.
{"formula": "Y3RuO7", "space_group": "C222_1", "property": "core-level shift in X-ray photoemission", "of": {"line": "O 1s", "reference": "IrO₂, in space group 136"}, "method": {"name": "r²SCAN without spin–orbit coupling, with a core electron taken out of one atom in a supercell of 88 atoms, and the valence electrons relaxed (ΔSCF). Our own script subtracts the reference crystal's result", "program": "VASP 6.6.1, with our DFT code and pydefect 0.10.1 for a charged supercell's images", "known_error": "Our only tests on magnets were ten lines of Fe, Co, Ni, NiO, Co₃Sn₂S₂, CuBi₂O₄ and VN (to which r²SCAN gives moments), of which divalent Cu's lay 1.5 eV below the measured one, and the others from 0.7 below to 0.4 above, while in ionic oxides without moments most lines were about 1 eV too high."}, "notes": ["The spins were started in the crystal's antiferromagnetic order. The reference, IrO₂, is calculated with no moments allowed, so any shift includes what the moments themselves do.", "The hole leaves the supercell charged. The screening part includes a correction of +0.32 eV for its periodic images, with the electrons' permittivity of 6.2 to 6.3 that our DFT code gives in PBEsol+U.", "Counted from the valence band's top, as the known error's measurements of such crystals are too, a shift tells as much of that top as of the atom's charge. Counted from the Fermi level, as most spectra are, the line would lie higher by up to that top's real distance from the conduction band. The top is r²SCAN's, whose error differs between kinds of state, so a small shift between two crystals with unlike tops may be the functional's.", "The sites of O are numbered as the structure lists them, and a value without a site is the mean over its atoms.", "A positive shift is a higher binding energy than the reference's. The initial-state part is from the level's depth in the ground state, and the screening part is positive where the hole is screened less well than in the reference. Satellites, vibrations and surfaces are left out.", "The level's depth is from the crystal's own cell, and the screening part from two runs of the supercell with the same settings, with the hole and without. There the hole's atom is a species of its own, and the others may have softer PAW files.", "The reference was calculated at its measured structure.", "The remaining notes are on the crystal's structure and ground state.", "r²SCAN can choose the wrong magnetic order, or give one to a crystal that really has none."], "caution": "The crystal's structure or ground state is in some doubt; see the notes after the results.", "values": {"binding_energy_from_the_valence_band_top_eV": 528.01, "binding_energy_shift_eV": -1.99, "initial_state_part_eV": -3.04, "screening_part_eV": 1.05, "binding_energy_from_the_valence_band_top_by_site_eV": {"O1": 527.92, "O2": 528.82, "O3": 527.45, "O4": 527.95, "O5": 528.0}, "binding_energy_shift_by_site_eV": {"O1": -2.08, "O2": -1.18, "O3": -2.55, "O4": -2.05, "O5": -2.0}, "initial_state_part_by_site_eV": {"O1": -3.55, "O2": -2.03, "O3": -3.96, "O4": -2.88, "O5": -2.99}, "screening_part_by_site_eV": {"O1": 1.47, "O2": 0.85, "O3": 1.42, "O4": 0.82, "O5": 1.0}, "counted_from": "the valence band's top", "reference_counted_from": "the Fermi level"}, "structure": {"cell": {"a": 7.414, "b": 10.412, "c": 7.361}, "sites": [["Y", "4a", 0.0211, 0, 0], ["Y", "8c", 0.2329, 0.2682, 0.7542], ["Ru", "4a", 0.5002, 0, 0], ["O", "4b", 0, 0.1301, 0.25], ["O", "4b", 0, 0.5664, 0.25], ["O", "4b", 0, 0.8622, 0.25], ["O", "8c", 0.1871, 0.3752, 0.0341], ["O", "8c", 0.2, 0.3773, 0.4739]], "relaxed_in": "r²SCAN", "starting_structure": "a calculated one from the Alexandria database"}, "ground_state": {"method": "r²SCAN", "program": "our DFT code", "energy_above_hull_meV_per_atom": 0, "magnetic_order": "antiferromagnetic"}, "notes_on_the_results": {"notes": ["The remaining notes are on the crystal's structure and ground state.", "Without a U, the gap in r²SCAN of a compound with moments on an open d shell can be several times too narrow.", "The ground state leaves out spin–orbit coupling, which is strong on Ru, and can change or remove the moments, and with them the order and any gap."]}, "run_times": {"this_property": ["Our DFT code, PBEsol+U DFPT permittivity and Born charges with their ground state (22 atoms, 128 k-points, 512-point k-mesh for the field's response in a reduced basis, spin-polarised): 5.8 min on 32 vCPUs (AMD EPYC).", "pydefect, image-charge correction: 2 s on 4 vCPUs (AMD EPYC).", "Its runs, timed or not, include those on its reference."]}}